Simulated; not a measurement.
{"formula": "VN", "space_group": "Fm-3m", "property": "relaxed structure and ground state", "method": {"name": "RPBE", "program": "dft", "in_general": "The crystal is relaxed with density functional theory in a plane-wave PAW code, using RPBE, a GGA functional, with spin. DFT starts from a learned potential's guess (PET-MAD or PET-OMat) where that lies near the starting structure, and from the starting structure too where the guess goes far. A few collinear magnetic orders are tried wherever a moment survives, and the relaxation keeps the starting symmetry unless such an order lowers it. All this is at 0 K, for perfectly ordered crystals, without zero-point energy, spin–orbit coupling, a Hubbard U or long-range dispersion forces."}, "values": {"volume_Å3_per_atom": 8.95, "density_g_per_cm3": 6.02, "formation_energy_eV_per_atom": -0.791, "band_gap_eV": 0.0, "magnetic_order": "antiferromagnetic", "net_spin_moment_μB_per_formula_unit": 0.0, "largest_atomic_spin_moment_μB": 0.54}, "structure": {"cell": {"a": 4.153}, "sites": [["V", "4a", 0, 0, 0], ["N", "4b", 0.5, 0.5, 0.5]], "relaxed_in": "RPBE", "starting_structure": "a measured one from the Crystallography Open Database", "before_relaxation": {"space_group": "Fm-3m", "cell": {"a": 4.133}, "sites": [["V", "4a", 0, 0, 0], ["N", "4b", 0.5, 0.5, 0.5]]}}, "measured": ["Measured at an unlisted temperature: a = 4.133 Å (Sharygin et al., Minerals, 2020; COD 1557477). The relaxed volume is 1.5% larger."], "notes_on_the_results": {"notes": ["Relaxed VN: space group Fm-3m, 2 atoms in the primitive cell, 8.95 Å³ per atom, 6.02 g/cm³", "Neighbours: V has 6 N at 2.08 Å and 12 V at 2.94 Å [VN₆ octahedron]. N has 6 V at 2.08 Å.", "Formation energy: −0.791 eV per atom, from bcc V (space group Im-3m) and N₂ molecules.", "Magnetism: antiferromagnetic, with no net moment. Spins are opposed in 2/3 of the V–V pairs at 2.94 Å and in none at 4.15 Å. The spins form alternating (100) layers, 2.1 Å apart. The pairs that N bridges at over 140° are V–N–V at 4.15 Å (180°), all parallel. The moments within atomic spheres, whose radii are about 0.4 of each atom's shortest bond and so grow with it, are V ±0.54 μB. DFT often gives a metal weak moments that the real one lacks, so these may not be real.", "This is the lowest state found from six collinear starts. On the structure relaxed from parallel spins, rougher runs with fewer k-points give the states these energies in meV per V, by the share of V–V pairs that are opposed: this order (2/3 at 2.93 Å and none at 4.14 Å), −5.5; 2/3 at 2.93 Å and 1/3 at 4.14 Å (0.3 μB on V), −2.5; no moments, 0. With each relaxed and with the full k-points, this state lies 7.7 meV per V below the state without moments.", "This order strains the crystal by up to 0.7%, which is averaged out in the structure above.", "Band gap (RPBE): none, so it is a metal. The density of states at the Fermi level, averaged over about 0.1 eV, is 0.88 per eV per atom."]}, "run_times": {"this_calculation": ["RPBE single point, 8 runs: from 1 s (2 atoms, 8×8×8 k-mesh, spin-polarised) to 9 s (8 atoms, 864 k-points, spin-polarised, light settings) on 4 vCPUs (Intel Xeon), summing to 29 s.", "RPBE relaxation, 7 runs: from 5 s (2 atoms, 23×23×23 k-mesh, 2 steps) to 19 s (2 atoms, 17×17×17 k-mesh, spin-polarised, 4 steps) on 4 vCPUs (Intel Xeon), summing to 82 s.", "RPBE relaxation (4 atoms, 6,912 k-points, spin-polarised, 6 steps): 16 s on 16 vCPUs (Intel Xeon).", "RPBE single point with band energies (4 atoms, 6,912 k-points, bands at 481 k-points, spin-polarised): 15 s on 4 vCPUs (Intel Xeon).", "Together these used 13 vCPU-minutes."]}}